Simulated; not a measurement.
{"defect": "a dangling bond on Si, backed by three O", "passivant": "CH₃", "place": "3.1 Å into the amorphous SiO₂ from interface 1, Si(001) under SiO₂", "stack": "SiO₂ on Si(001)", "series": ["one dangling bond's passivants (at H139, a dangling bond on Si, backed by three O) in a stack of SiO₂ on Si(001), by the passivant", "CH₃ on the dangling bonds in a stack of SiO₂ on Si(001)"], "model": "The clean cell has 258 atoms and is 12.2 × 12.2 Å in the plane. It repeats 18 Å of Si and 12 Å of amorphous SiO₂, with no vacuum. In the plane the Si has r²SCAN's lattice constant (a = 5.444 Å). The film is one small, fully bonded network of about 2.3 g/cm³, which stands in for the glass. The channel's atoms with one, two and three bonds to O number 2, 6 and 2 at interface 1, and 4, 5 and 2 at interface 2. The cell is one of 48 networks that were annealed by switching bonds under a model of springs, with six H atoms on chosen sorts of site. The learned potential PET-MAD relaxed the lowest, and r²SCAN chose among eight for a low energy, a clean gap, a small field in the channel and a usual density. The cell was aged until 47 anneals and pushes with PET-MAD proposed nothing that r²SCAN put 0.01 eV lower. r²SCAN then relaxed its atoms and its period. A real interface has many local structures, and this is only one.", "method": "Plane-wave PAW DFT in our DFT code, with waves that fade out about a cutoff of 510 eV and end at 561, the one k-point (¼, ¼, ¼) and 0.01 eV of Gaussian smearing. The meta-GGA r²SCAN and the screened hybrid HSE06 each relaxed all the atoms, at a fixed lattice. The learned potential PET-MAD, which knows no charge, relaxed 12 starts of the bare defect and 66 with the passivant, and proposed their forms. Rough neutral single points, and then the relaxed states' orbitals, suggested which charges could be stable with the Fermi level between about -1.6 and 2.7 eV on HSE06's scale below. No charge past ±4 was tried, nor past ±2 in a cell that differs from the clean one only by an O atom or an added H. r²SCAN relaxed the likeliest forms, and any that were built by rule, with the charge +1, 0 or −1 when bare and 0 with the passivant. In each charge that the passivated one held, it also relaxed any new form among the lowest two that another learned potential found from those forms and 32 or more distortions. For the passivated defect that search had two rounds, whose starts and forms are counted together, repeats included. The second had more and other distortions, and handed up to twice as many forms to r²SCAN. HSE06 relaxed the lowest of them, and further starts. Each charge's lowest state was then solved again with a free spin and a search for lower electronic states. A charge counts only if it stays at the defect, and its periodic images are removed by this study's own solution of Komsa and Pasquarello's model for layered dielectrics. The single points are only of the charges that HSE06 holds. So small a cell can't show a shallow level. A layer's band edges are calculated apart, in the same functional on a k-mesh, and lined up by the potential at its inner atoms. They are the bulk material's, and lack a thin layer's confinement, though a monolayer's are those of the lone sheet. A crystal's have r²SCAN's shift from spin–orbit coupling, which nothing else has, and a glass's lie in the tails of its bands. No energy has vibrations or temperature.", "known_errors": "Against 10 measured activation energies of H₂'s reaction with dangling bonds and of the H's loss, with zero-point terms, HSE06 was 0.35 eV off on average (16% of their size). That missed our marks, but beat predicting no change between like cases. The others' mean misses were: HISS 0.36 eV (17%), r²SCAN 0.39 eV (18%). At the Si and Ge of a channel, its barriers counted from H₂ in the gas were on average 0.33 eV too low (21%), and its energies to free an H atom 0.48 eV too high (18%). Some of the measured barriers count from H₂ dissolved in the oxide, which could move that first error by 0.1 eV (6%) either way. Those are all in Si, SiGe, SiC or SiO₂, and no other material's, passivant's or step's energy was checked. r²SCAN's anharmonic X–H stretches were on average 2.6% from 12 measured ones, some of them on free surfaces. That failed our check, as it did no better between like cases than predicting no change. Against 10 measured levels of dangling bonds at Si and SiC under SiO₂, HSE06 was 0.58 eV off on average (28% of the gap). That failed our check, as it did no better between like cases than predicting no change. On Si its +1/0 levels were on average 0.31 eV too low (28%), and its 0/−1 levels 0.13 eV too high (12%). On SiC those of a C adatom over a second-layer C, which may not be the measured centre, were 2.01 eV too high (62%). Against 46 measured levels of main-group defects in bulk crystals, placed in the middle of such stacks' channels, HSE06 gave a value for 43, and was 0.13 eV off on average (7% of the gap). That missed our marks, but beat predicting no change between like cases. Against 24 measured levels of transition metals placed likewise, HSE06 was 0.18 eV off on average (13% of the gap). That passed our check. Against 9 measured levels in insulators, which are less surely assigned, HSE06 gave a value for 7, and was 0.54 eV off on average (8% of the insulator's calculated gap), mostly too low. That missed our marks, but beat predicting no change between like cases. Against 36 measured valence offsets at insulators, HSE06 was 0.73 eV off on average (36% of their size), mostly too low. That missed our marks, but beat predicting no change between like cases. HSE06's isotropic hyperfine couplings were a median of 22% from 9 measured ones. That missed our marks, but beat predicting no change between like cases. This stack's HSE06 barrier for holes from Si into amorphous SiO₂, as a mean over its interfaces, is 0.74 eV (17%) under the median of 4 laboratories' measurements. This stack's HSE06 barrier for electrons from the valence edge of Si into amorphous SiO₂, as a mean over its interfaces, is 0.49 eV (12%) under the median of 2 laboratories' measurements. A 4×4 k-mesh moved r²SCAN's formation energies of seven defects by up to 0.03 eV (about 1%) in a stack on Si that is 12 Å wide, and a Si vacancy's by 0.18 eV (about 5%) in one of 11 Å. The search for forms had one round unless the method says two, and it can miss a lower one, above all in a glass. After one round, a harder search put some charge over 0.1 eV lower in r²SCAN in 18 of 70 random defects, by 0.55 eV on average (19% of those formation energies) and up to 1.3. After two, a third round did so in 8 of 50 others, by 0.47 eV on average (23% of those formation energies) and up to 1.0. A state with fewer than two unpaired electrons had our DFT code's light search for lower electronic states, and its standard one lowered none of 180 such states. In 139 defects, VASP's r²SCAN levels on the same structures differed by 0.02 eV on average (0.8% of the first layer's HSE06 gap). In 73 cases drawn at random, a wider search from another seed found a passivated form over 0.1 eV lower in r²SCAN for 21, by up to 3.44 eV (74% of its binding energy). In 69 cases, VASP's r²SCAN binding energy on the same structures differed by 0.03 eV on average (0.5%).", "notes": ["The stack was built round an H atom at this site, so a larger passivant may have less room than one that was there as the insulator grew.", "In each charge the search preferred forms in which the passivant stays as a cap on that atom. One with other bonds can be lower.", "Bare: The defect may have further levels in its own layer's wider gap, since a charge whose orbital lies in the bands of Si can't be kept on it here.", "Bare: At a level outside the gap of Si, one of the two charges would in time give its carrier to those bands. It stays at the defect here, since this thin cell's gap is wider or its own atoms hold it.", "With the passivant: No other charge was run, as no form had an orbital at the defect that could take one in that range. This cell can't show a shallow level.", "With the passivant: The defect may have further levels in its own layer's wider gap, since a charge whose orbital lies in the bands of Si can't be kept on it here."], "conventions": "Edges, levels and orbitals count from each functional's own valence edge of Si, where that layer comes nearest to the bare defect. A built-in field makes that edge vary with depth, which moves any energy that changes the charge. A binding energy is what it takes to remove the passivant, and a reaction energy is negative where passivation gives energy off. A solid element has its r²SCAN structure, a dense k-mesh, and no spin unless it's Cr, Mn, Fe, Co or Ni. An energy at an edge or at mid-gap has the Fermi level there in Si, and each defect in its lowest held charge. Atoms keep their numbers in the clean stack, added ones follow those, and z runs across the layers. Each near atom is at its periodic image nearest the defect, so a bond may cross the cell's edge. An IAO charge is an atom's charge in our DFT code's intrinsic atomic orbitals.", "band_edges_eV": {"HSE06": {"Si": {"valence": 0.0, "conduction": 1.13}, "amorphous SiO₂": {"valence": -3.65, "conduction": 3.82}}, "HISS": {"Si": {"valence": 0.0, "conduction": 1.41}, "amorphous SiO₂": {"valence": -4.15, "conduction": 4.39}}, "TASK": {"Si": {"valence": 0.0, "conduction": 1.0}, "amorphous SiO₂": {"valence": -3.45, "conduction": 5.05}}, "r²SCAN": {"Si": {"valence": 0.0, "conduction": 0.76}, "amorphous SiO₂": {"valence": -3.07, "conduction": 3.3}}, "G₀W₀ from HSE06, in the bulk crystal, on HSE06's scale, with no like correction to the defect's levels": {"known_error": "G₀W₀'s edges aren't shown to be better than the hybrids'. It has no vertex terms or vibrations, its gap of Si is 1.41 eV, or 26% over the 1.12 measured at room temperature, and a start from r²SCAN made seven crystals' gaps 6 to 15% narrower.", "Si": {"valence": -0.55, "conduction": 0.86}}}, "binding_energy_eV": {"against a free CH₃ radical": {"with both in charge 0": {"HSE06": 4.21, "HISS": 4.25, "r²SCAN": 4.17}, "at the valence edge": {"HSE06": 3.96, "HISS": 3.83, "r²SCAN": 4.17}, "at mid-gap": {"HSE06": 4.21, "HISS": 4.25, "r²SCAN": 4.17}, "at the conduction edge": {"HSE06": 4.21, "HISS": 4.25, "r²SCAN": 4.17}}}, "reaction_energy_at_mid-gap_eV": {"exchanging atoms with graphite and H₂ molecules": {"HSE06": -3.1, "HISS": -3.26, "r²SCAN": -3.07}, "from CH₄, giving off 1/2 H₂": {"HSE06": -1.73, "HISS": -1.8, "r²SCAN": -1.83}}, "effect on the gap of Si": {"bare, it has a deep level in the gap; with the passivant, it is neutral across the gap": ["HSE06", "HISS"], "bare, it is neutral across the gap; with the passivant, it is neutral across the gap": ["r²SCAN"]}, "lowest_held_charges_as_the_Fermi_level_rises_through_that_gap": {"bare": {"HSE06": ["+1", "0"], "HISS": ["+1", "0"], "TASK": ["0"], "r²SCAN": ["0"]}, "passivated": {"HSE06": ["0"], "HISS": ["0"], "r²SCAN": ["0"]}}, "charge_transition_levels_eV": {"bare": {"+1/0": {"HSE06": 0.26, "HISS": 0.43, "TASK": -0.47, "r²SCAN": -0.15}, "0/−1": {"HSE06": 1.52, "HISS": 1.89, "TASK": 1.5, "r²SCAN": 1.3}}, "passivated": "No deep level was found."}, "agreement_of_the_functionals": {"spread_of_the_binding_energy_at_mid-gap": "0.08 eV, or 2% of HSE06's binding energy", "all_give_the_reaction_with_the_elements_one_sign": true, "all_give_one_effect_on_the_gap": false}, "bare_at_mid-gap_in_HSE06": [{"charge": "0", "net_spin_moment_mu_B": 1, "atoms": [{"atom": "Si138", "bonds_angstrom": {"O241": 1.62, "O177": 1.626, "O176": 1.65}, "bond_angles_degrees": [107.8, 108.0, 110.8], "iao_charge": 1.4, "iao_charge_in_the_clean_stack": 1.56}], "largest_move_of_a_host_atom_angstrom": {"within 5 Å": 0.02, "beyond": 0.01}, "hirshfeld_spins": {"Si138": 0.72}, "hyperfine_couplings_MHz": [{"atom": "Si138", "isotope": "Si-29", "isotropic": -1276.7, "principal_values": [-1395.9, -1217.4, -1216.9]}, {"atom": "O241", "isotope": "O-17", "isotropic": -103.3, "principal_values": [-119.1, -96.1, -94.8]}, {"atom": "O177", "isotope": "O-17", "isotropic": -98.4, "principal_values": [-112.1, -92.1, -91.0]}, {"atom": "O176", "isotope": "O-17", "isotropic": -78.4, "principal_values": [-100.7, -67.8, -66.8]}], "localised_orbitals": [{"eV": -0.97, "spin": "up", "filling": 1.0, "share_on_the_near_atoms": 0.77, "largest_shares": {"Si138": 0.51, "O176": 0.08}}], "included_correction_for_periodic_images_eV": 0.0}], "passivated_in_HSE06": [{"charge": "0", "net_spin_moment_mu_B": 0, "atoms": [{"atom": "C259", "bonds_angstrom": {"H261": 1.086, "H262": 1.089, "H260": 1.09, "Si138": 1.827}, "bond_angles_degrees": [108.0, 108.2, 108.4, 108.9, 111.4, 112.0], "iao_charge": -0.88}, {"atom": "H260", "bonds_angstrom": {"C259": 1.09}, "iao_charge": 0.21}, {"atom": "H261", "bonds_angstrom": {"C259": 1.086}, "iao_charge": 0.2}, {"atom": "H262", "bonds_angstrom": {"C259": 1.089}, "iao_charge": 0.2}, {"atom": "Si138", "bonds_angstrom": {"O241": 1.623, "O177": 1.626, "O176": 1.651, "C259": 1.827}, "bond_angles_degrees": [106.7, 107.5, 109.2, 109.8, 110.0, 113.4], "iao_charge": 1.69, "iao_charge_in_the_clean_stack": 1.56}], "new_bonds_angstrom": {"Si138–C259": 1.83, "C259–H260": 1.09, "C259–H261": 1.09, "C259–H262": 1.09}, "largest_move_of_a_host_atom_angstrom": {"within 5 Å": 0.2, "beyond": 0.07}, "included_correction_for_periodic_images_eV": 0.0, "near_atoms_angstrom": {"C259": [-0.13, -0.04, -0.04], "H260": [-0.57, -0.48, 0.85], "H262": [-0.12, -0.79, -0.83], "H261": [-0.75, 0.79, -0.36], "Si138": [1.57, 0.51, 0.37], "O241": [2.42, -0.73, 0.98], "O177": [1.52, 1.67, 1.51], "O176": [2.38, 1.14, -0.92], "H141": [0.6, -3.04, 0.38], "O140": [-0.05, -2.96, 1.08], "O256": [-0.58, 2.11, -2.56], "O182": [0.48, -0.03, -3.43], "O247": [-1.07, 3.3, -0.3], "O183": [1.24, -2.43, -2.59], "Si166": [-0.26, 3.43, -1.7], "O207": [1.35, 3.52, -1.5], "Si148": [2.73, 2.62, -1.51], "O213": [-3.43, 2.19, 0.4], "Si167": [3.42, -1.6, 1.88], "Si165": [-1.29, -3.98, 0.95], "Si157": [2.5, 2.45, 2.51], "Si122": [0.99, -1.5, -3.93], "Si151": [-2.49, 3.51, 0.45], "O243": [-2.65, -3.21, 1.35], "O208": [4.03, 2.39, 1.94]}}], "hydrogen's_vibrations_in_r²SCAN": {"charge": "0", "stretches_with_only_that_bond's_atoms_moving_per_cm": [{"bond": "C259–H262", "length_angstrom": 1.089, "with_H": {"harmonic": 3113, "anharmonic_fundamental": 3001}, "with_D": {"harmonic": 2285, "anharmonic_fundamental": 2224}}]}, "run_times": ["r²SCAN relaxation in our DFT code, 13 runs (257 to 261 atoms): 66 to 491 s each on 16 vCPUs (AMD EPYC, Intel Xeon).", "search of the defect's forms with the learned potential PET-MAD, 3 runs (257 to 261 atoms): 223 to 502 s each on 16 vCPUs (AMD EPYC, Intel Xeon).", "r²SCAN single point with a search for lower states in our DFT code, 5 runs (257 to 261 atoms): 104 to 247 s each on 16 vCPUs (AMD EPYC, Intel Xeon).", "r²SCAN rough single points on the proposed forms in our DFT code, 6 runs (257 to 261 atoms): 17 to 166 s each on 16 vCPUs (AMD EPYC, Intel Xeon, Intel Xeon 6975P-C).", "HSE06 relaxation in our DFT code (258 atoms): 20 s on one H100.", "HSE06 single point with a search for lower states in our DFT code, 4 runs (257 to 258 atoms): 34 to 40 s each on one H200.", "HSE06 relaxation in our DFT code, 3 runs (257 atoms): 20 to 23 s each on one H200.", "HISS single point with a search for lower states in our DFT code, 4 runs (257 to 258 atoms): 52 to 60 s each on one H200.", "TASK single point with a search for lower states in our DFT code, 2 runs (257 atoms): 14 to 22 s each on one H200.", "TASK single point with a search for lower states in our DFT code, 2 runs (257 to 258 atoms): 103 to 149 s each on 16 vCPUs (AMD EPYC).", "relaxations with a learned potential, and not DFT, 2 runs (261 atoms): 10 to 15 s each on one shared H100.", "HSE06 relaxation in our DFT code (261 atoms): 423 s on 16 vCPUs (AMD EPYC).", "HSE06 single point with a search for lower states in our DFT code (261 atoms): 636 s on 32 vCPUs (AMD EPYC).", "HISS single point with a search for lower states in our DFT code (261 atoms): 50 s on one H100.", "r²SCAN displacements of hydrogen in our DFT code (261 atoms): 365 s on 16 vCPUs (Intel Xeon 6975P-C)."]}